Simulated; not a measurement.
{"formula": "YNi2RhB", "space_group": "P4/mmm", "property": "magnetic moments under pressure", "method": {"name": "r²SCAN, from cells of slightly less and more volume with the shape and atoms relaxed, at 0 K", "program": "dft", "known_error": "In our tests of r²SCAN on three strongly magnetic metals, the net moment's fall with pressure was within 12% of the measured one in two of them, but three times too small in YFe₂, and in 29 crystals whose d ln m/d ln V was 1 or more, another meta-GGA found no magnetic order in half, and typically differed by a factor of two in the rest."}, "caution": "The crystal's structure or ground state is in some doubt; see the notes after the results.", "structure": {"cell": {"a": 4.017, "c": 4.14}, "sites": [["Y", "1a", 0, 0, 0], ["Ni", "2e", 0, 0.5, 0.5], ["Rh", "1c", 0.5, 0.5, 0], ["B", "1d", 0.5, 0.5, 0.5]], "relaxed_in": "r²SCAN", "starting_structure": "a calculated one from the Alexandria database"}, "values": {"log_moment_slope_with_log_volume": 5.4, "hydrostatic_bulk_modulus_GPa": 170}, "ground_state": {"method": "r²SCAN", "program": "dft", "energy_above_hull_meV_per_atom": 94, "magnetic_order": "antiferromagnetic", "kind_of_order_is_decided_in_this_method": false}, "notes_on_the_results": {"notes": ["With 2% less and more volume (steps of 0.02 in ln V), and the shape and atoms relaxed, in the same magnetic order, the pressure changes by +3.54 and −3.25 GPa, which is a bulk modulus of 170 GPa. Each 1% of volume changes a by 0.35% and c by 0.30%.", "The integral of the spin density's size, which is 0.12 μB per atom, changes by −10.71% when squeezed and by +10.90% when stretched, so d ln m/d ln V is 5.40.", "The remaining notes are on the crystal's structure and ground state.", "The magnetic order is undecided, since the lowest states are too close to rank with confidence. DFT often gives a metal weak moments that the real one lacks, so this one's may not be real."]}, "run_times": {"this_property": ["r²SCAN relaxation in a fixed cell, 5 runs (5 atoms, 1,296 k-points, spin-polarised, 1 step): 13 to 25 s each on 16 vCPUs (Intel Xeon), summing to 87 s."]}}